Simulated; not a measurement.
{"formula": "Mg2Rh", "space_group": "Pnma", "property": "orbital make-up of the electronic states", "method": {"name": "r²SCAN, with Löwdin's projections of the states", "program": "our DFT code", "known_error": "In our tests on 61 crystals, our DFT code and VASP agreed within 0.05 eV on a centre and 1 point on a share nine times in ten, but another choice of orbitals often changes a share by 10 to 60% of itself, and typically moves a centre by 0.1 eV, or by 0.3 for an early metal's d and 0.7 for a metal's p."}, "notes": ["Our DFT code projects the states on free atoms' orbitals, made orthogonal by Löwdin's method, and our own script averages over energy, so counts and shares are approximate.", "A shell's centre is the mean energy of the middle 80% of its filled states, over all its element's atoms, and its marks are the means around their 10% and 90% points. Its count includes its share of the bonds, so a formally empty shell has one too.", "Energies are from the Fermi level, and states are counted down to −12 eV. A shell may have gaps between its marks, so its centre is a mean and needn't be a level. Weight in a distant band can pull a mark far out, and the centre too.", "Densities of states are of both spins, and are converged to about 5%, except beside narrow peaks and in dips. Those at the Fermi level are averaged over about 0.1 eV, so beside a steep edge they take in its tail."], "caution": "Some of these results are doubtful; see the notes after them.", "structure": {"cell": {"a": 5.542, "b": 4.315, "c": 8.255}, "sites": [["Mg", "4c", 0.0686, 0.25, 0.2108], ["Mg", "4c", 0.1672, 0.25, 0.5602], ["Rh", "4c", 0.1706, 0.25, 0.8856]], "relaxed_in": "r²SCAN", "starting_structure": "a calculated one from the Open Quantum Materials Database"}, "values": {"filled_shells": {"Rh 4d": {"electrons_per_atom": 9.0, "centre_eV": -1.94, "lower_mark_eV": -3.2, "upper_mark_eV": -0.9}}, "states_at_the_fermi_level_per_eV_per_atom": 0.39, "mean_states_per_eV_per_atom_in_ranges_from_the_fermi_level": {"−1.5 to 0 eV": 0.79, "−0.3 to 0 eV": 0.47, "0 to 0.3 eV": 0.35, "0 to 1.5 eV": 0.3}, "shares_at_the_fermi_level_percent": {"Rh 4d": 36, "the rest": 64}, "states_at_the_fermi_level_per_eV_per_atom_of_its_element": {"Rh 4d": 0.42}}, "ground_state": {"method": "r²SCAN", "program": "our DFT code", "energy_above_hull_meV_per_atom": 27, "magnetic_order": "none"}, "notes_on_the_results": {"notes": ["Within 1.5 eV of the Fermi level the density of states, per eV and atom and averaged over about 0.1 eV, is highest (1.70) at −1.30 eV. It stays above half of that from −2.68 to −0.98 eV, which reaches beyond those 1.5 eV. Within 1.5 eV of the Fermi level it is lowest (0.15) at +0.70 eV.", "The rest of the states lies in shells that aren't named, such as most elements' outer s, or in no orbital, as between the atoms. At the Fermi level it is so large that the named shells are a poor description. Most metals' empty p shells aren't projected on, so their neighbours' counts and shares take in part of that weight.", "The remaining notes are on the crystal's structure and ground state.", "The crystal lies 27 meV per atom above another structure of this formula, one from the Materials Project in space group I4/mmm."]}, "run_times": {"this_property": ["Our DFT code, r²SCAN single point with density of states (12 atoms, 280 k-points, 1,440-point k-mesh for the density of states): 41 s on 16 vCPUs (Intel Xeon)."]}}